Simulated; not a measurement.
{"formula": "Co2FeSi", "space_group": "P4/mmm", "property": "orbital make-up of the electronic states", "method": {"name": "r²SCAN, with Löwdin's projections of the states", "program": "our DFT code", "known_error": "In our tests on 61 crystals, our DFT code and VASP agreed within 0.05 eV on a centre and 1 point on a share nine times in ten, but another choice of orbitals often changes a share by 10 to 60% of itself, and typically moves a centre by 0.1 eV, or by 0.3 for an early metal's d and 0.7 for a metal's p."}, "notes": ["Our DFT code projects the states on free atoms' orbitals, made orthogonal by Löwdin's method, and our own script averages over energy, so counts and shares are approximate.", "A shell's centre is the mean energy of the middle 80% of its filled states, over all its element's atoms, and its marks are the means around their 10% and 90% points. Its count includes its share of the bonds, so a formally empty shell has one too.", "Energies are from the Fermi level, and states are counted down to −12 eV, or −17 for Si 3p. A shell may have gaps between its marks, so its centre is a mean and needn't be a level. Weight in a distant band can pull a mark far out, and the centre too.", "Densities of states are of both spins, and are converged to about 5%, except beside narrow peaks and in dips. Those at the Fermi level are averaged over about 0.1 eV, so beside a steep edge they take in its tail.", "The rest of the states lies in shells that aren't named, such as most elements' outer s, or in no orbital, as between the atoms. Most metals' empty p shells aren't projected on, so their neighbours' counts and shares take in part of that weight.", "The remaining notes are on the crystal's structure and ground state.", "r²SCAN puts the magnetic metals Cr, Fe and Co too low in energy beside many of their compounds, so one that has been made can seem unstable, most of all where that element is among its competing phases.", "r²SCAN can give a metal moments that are too large, or that the real one lacks, and can choose the wrong order."], "values": {"filled_shells": {"Co 3d": {"electrons_per_atom": 7.9, "centre_eV": -2.85, "lower_mark_eV": -5.2, "upper_mark_eV": -1.3}, "Fe 3d": {"electrons_per_atom": 6.6, "centre_eV": -3.74, "lower_mark_eV": -5.8, "upper_mark_eV": -1.9}, "Si 3p": {"electrons_per_atom": 3.2, "centre_eV": -5.24, "lower_mark_eV": -8.3, "upper_mark_eV": -1.8}}, "states_at_the_fermi_level_per_eV_per_atom": 0.25, "mean_states_per_eV_per_atom_in_ranges_from_the_fermi_level": {"−1.5 to 0 eV": 0.6, "−0.3 to 0 eV": 0.23, "0 to 0.3 eV": 0.3, "0 to 1.5 eV": 0.88}, "shares_at_the_fermi_level_percent": {"Fe 3d": 33, "Co 3d": 31, "Si 3p": 20, "the rest": 16}, "states_at_the_fermi_level_per_eV_per_atom_of_its_element": {"Co 3d": 0.15, "Fe 3d": 0.33, "Si 3p": 0.2}}, "structure": {"cell": {"a": 3.944, "c": 2.829}, "sites": [["Co", "2e", 0, 0.5, 0.5], ["Fe", "1a", 0, 0, 0], ["Si", "1c", 0.5, 0.5, 0]], "relaxed_in": "r²SCAN", "starting_structure": "a calculated one from the Alexandria database"}, "ground_state": {"method": "r²SCAN", "program": "our DFT code", "energy_above_hull_meV_per_atom": 50, "magnetic_order": "ferromagnetic"}, "notes_on_the_results": {"notes": ["Within 1.5 eV of the Fermi level the density of states, per eV and atom and averaged over about 0.1 eV, is highest (1.76) at +1.25 eV. Within 1.5 eV of the Fermi level it is lowest (0.19) at −0.50 eV.", "The remaining notes are on the crystal's structure and ground state.", "The crystal lies 50 meV per atom above another structure of this formula, one from the Materials Project in space group Fm-3m."]}, "run_times": {"this_property": ["Our DFT code, r²SCAN single point with density of states (4 atoms, 1,053 k-points, 6,647-point k-mesh for the density of states, spin-polarised): 44 s on 4 vCPUs (AMD EPYC)."]}}